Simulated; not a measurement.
{"formula": "ZrOs", "space_group": "Pm-3m", "property": "Bader charges", "method": {"name": "r²SCAN, with Bader's analysis of the density", "program": "our DFT code", "known_error": "In our tests on over 100 crystals, our DFT code's and VASP's mean charges of an element differed by 0.01 e in the median, and by about 0.3 e at most, in perchlorates, where our DFT code's match a calculation with all the electrons."}, "notes": ["A Bader charge is not an oxidation state: in a salt it's usually smaller, and in an alloy it also counts how the atoms share the space.", "Our own script averages the atoms' charges, and gives any maximum of the density on a bond between two like atoms of a non-metal or metalloid to those atoms.", "Electrons between the atoms, as in an electride, count as an atom's unless the density has a maximum there.", "The values leave out spin–orbit coupling."], "structure": {"cell": {"a": 3.273}, "sites": [["Zr", "1a", 0, 0, 0], ["Os", "1b", 0.5, 0.5, 0.5]], "relaxed_in": "r²SCAN", "starting_structure": "a measured one from the Crystallography Open Database"}, "values": {"mean_charges_e": {"Zr": 1.68, "Os": -1.68}, "mean_basin_volumes_Å3": {"Zr": 12.2, "Os": 22.8}}, "ground_state": {"method": "r²SCAN", "program": "our DFT code", "energy_above_hull_meV_per_atom": 0, "magnetic_order": "none"}, "run_times": {"this_property": ["Our DFT code, r²SCAN single point with Bader charges (2 atoms, 5,488 k-points): 3 s on 4 vCPUs (AMD EPYC)."]}}